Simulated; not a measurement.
{"formula": "C15H17Cl2NO2", "space_group": "P-1", "property": "Bader charges", "method": {"name": "r²SCAN+rVV10, with Bader's analysis of the density", "program": "our DFT code", "known_error": "In our tests on over 100 crystals, our DFT code's and VASP's mean charges of an element differed by 0.01 e in the median, and by about 0.3 e at most, in perchlorates, where our DFT code's match a calculation with all the electrons."}, "notes": ["Sites are numbered by element in the order of the structure's list, and are given only where an element's atoms differ by 0.05 e or more.", "A Bader charge is not an oxidation state: in a salt it's usually smaller, and in an alloy it also counts how the atoms share the space.", "Our own script averages the atoms' charges, and gives any maximum of the density on a bond between two like atoms of a non-metal or metalloid to those atoms.", "The remaining notes are on the crystal's structure and ground state.", "In a crystal of molecules, the gap in r²SCAN+rVV10 was typically 35 to 45% narrower than by G₀W₀ in our tests."], "values": {"mean_charges_e": {"C": 0.22, "H": 0.04, "O": -1.18, "N": -1.06, "Cl": -0.23}, "charges_of_unlike_sites_e": {"C1": 0.05, "C2": 0.04, "C3": 0.32, "C4": 0.06, "C5": 0.0, "C6": 0.05, "C7": 0.34, "C8": -0.01, "C9": 1.65, "C10": 0.34, "C11": 0.02, "C12": -0.01, "C13": 0.02, "C14": 0.01, "C15": 0.4, "H1": 0.14, "H2": -0.01, "H3": 0.1, "H4": 0.03, "H5": 0.04, "H6": 0.0, "H7": 0.03, "H8": 0.0, "H9": 0.02, "H10": 0.0, "H11": 0.02, "H12": 0.1, "H13": 0.0, "H14": 0.06, "H15": 0.02, "H16": 0.03, "H17": 0.02, "O1": -1.22, "O2": -1.15}, "mean_basin_volumes_Å3": {"C": 8.6, "H": 6.5, "O": 15.4, "N": 10.9, "Cl": 29.3}}, "structure": {"cell": {"a": 8.406, "b": 9.664, "c": 9.773, "alpha": 89.15, "beta": 112.7, "gamma": 104.58}, "sites": [["C", "2i", -0.0088, 0.0661, 0.1793], ["C", "2i", 0.0298, 0.6885, 0.843], ["C", "2i", 0.0516, 0.8044, 0.4537], ["C", "2i", 0.1041, 0.8321, 0.8365], ["C", "2i", 0.1465, 0.3556, 0.1692], ["C", "2i", 0.1655, 0.1129, 0.1881], ["C", "2i", 0.2026, 0.3258, 0.7681], ["C", "2i", 0.2276, 0.4693, 0.6964], ["C", "2i", 0.2248, 0.5122, 0.1718], ["C", "2i", 0.2561, 0.2697, 0.5666], ["C", "2i", 0.2459, 0.2564, 0.1845], ["C", "2i", 0.2686, 0.4327, 0.5622], ["C", "2i", 0.3773, 0.3027, 0.8819], ["C", "2i", 0.4359, 0.2399, 0.6572], ["C", "2i", 0.4829, 0.6933, 0.182], ["H", "2i", 0.0671, 0.0448, 0.8097], ["H", "2i", 0.0787, 0.7109, 0.5155], ["H", "2i", 0.1048, 0.6099, 0.8556], ["H", "2i", 0.0954, 0.897, 0.5348], ["H", "2i", 0.1054, 0.3146, 0.819], ["H", "2i", 0.1029, 0.5013, 0.658], ["H", "2i", 0.1324, 0.8251, 0.3874], ["H", "2i", 0.1699, 0.4535, 0.4582], ["H", "2i", 0.1999, 0.2133, 0.4555], ["H", "2i", 0.3319, 0.5566, 0.7742], ["H", "2i", 0.3476, 0.1967, 0.9216], ["H", "2i", 0.3834, 0.2902, 0.1957], ["H", "2i", 0.3998, 0.4953, 0.5696], ["H", "2i", 0.3823, 0.7453, 0.1124], ["H", "2i", 0.4344, 0.3817, 0.9785], ["H", "2i", 0.4134, 0.1236, 0.6598], ["H", "2i", 0.4685, 0.7232, 0.3948], ["O", "2i", 0.1478, 0.6023, 0.1741], ["O", "2i", 0.3893, 0.5412, 0.173], ["N", "2i", 0.1359, 0.214, 0.6435], ["Cl", "2i", 0.2881, -0.0116, 0.2095], ["Cl", "2i", 0.3216, 0.8865, 0.8472]], "relaxed_in": "r²SCAN+rVV10", "starting_structure": "a measured one from the Crystallography Open Database"}, "ground_state": {"method": "r²SCAN+rVV10", "program": "our DFT code", "energy_above_hull_meV_per_atom": 217, "magnetic_order": "none"}, "notes_on_the_results": {"notes": ["The basins leave out 4% of the cell, where the density is under 0.001 electrons per bohr³.", "The remaining notes are on the crystal's structure and ground state.", "Its volume ends 7% smaller than in the measured structure from which it began. The calculation leaves out thermal and zero-point expansion."]}, "run_times": {"this_property": ["Our DFT code, r²SCAN+rVV10 single point with Bader charges (74 atoms, 60 k-points): 23 s on 16 vCPUs (AMD EPYC)."]}}